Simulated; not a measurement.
{"formula": "KAtF2", "space_group": "R-3m", "property": "electric field gradients and quadrupole couplings", "method": {"name": "r²SCAN", "program": "dft", "known_error": "In our tests on 74 crystals, 83 quadrupole couplings of various elements lay typically 10% from the measured ones, and within 25% four times in five, though small ones can be far off."}, "notes": ["The gradients are for atoms at rest. Vzz is the tensor's principal value of largest size. A coupling is the size of eQVzz/h, for the isotope's tabulated quadrupole moment Q (Stone, IAEA, INDC(NDS)-0833, 2021).", "Spin–orbit coupling is left out, which can move the gradients at and beside At. In our tests it moved some heavy elements' by next to nothing, and Bi's in Bi₂Se₃ by over half.", "We haven't compared a gradient at At with measurement, so the known error doesn't cover it.", "The remaining notes are on the crystal's structure and ground state.", "Nearly all the compounds of At from which the hull is built are copies of like elements' compounds, so a missing competing phase is likelier than usual.", "Spin–orbit coupling, left out unless a result names it, is strong in At. In our r²SCAN tests it raised four astatides' formation energies by 0.2 eV per At atom, lowered KAtF₄'s by as much, and narrowed the astatides' gaps by up to 0.9 eV.", "The gap of a halide in r²SCAN is typically 25 to 35% too narrow, by our tests.", "With spin–orbit coupling a gap in r²SCAN is usually too narrow, so it needn't be nearer the real one than the gap without."], "structure": {"cell": {"a": 4.414, "c": 19.074}, "sites": [["K", "3a", 0, 0, 0], ["At", "3b", 0, 0, 0.5], ["F", "6c", 0, 0, 0.3847]], "relaxed_in": "r²SCAN", "starting_structure": "a guess, made by putting other elements into another crystal's structure, with its cell estimated from like compounds, by learned potentials and a fit to DFT's volumes"}, "values": {"sites": {"K": {"Vzz_1e21_V_per_m2": 3.06, "asymmetry": 0.0, "Vzz_axis": "along c", "isotope": "39K", "quadrupole_coupling_size_MHz": 4.45, "highest_NQR_line_MHz": 2.23}, "At": {"Vzz_1e21_V_per_m2": 469, "asymmetry": 0.0}, "F": {"Vzz_1e21_V_per_m2": 13.8, "asymmetry": 0.0}}}, "ground_state": {"method": "r²SCAN", "program": "dft", "energy_above_hull_meV_per_atom": 98, "magnetic_order": "none"}, "run_times": {"this_property": ["r²SCAN single point with electric field gradients (4 atoms, 392 k-points): 8 s on 4 vCPUs (Intel Xeon)."]}}